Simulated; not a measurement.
{"formula": "C8H16CaO9P2", "space_group": "C2/c", "property": "orbital make-up of the electronic states", "method": {"name": "r²SCAN+rVV10, with Löwdin's projections of the states", "program": "our DFT code", "known_error": "In our tests on 61 crystals, our DFT code and VASP agreed within 0.05 eV on a centre and 1 point on a share nine times in ten, but another choice of orbitals often changes a share by 10 to 60% of itself, and typically moves a centre by 0.1 eV, or by 0.3 for an early metal's d and 0.7 for a metal's p."}, "notes": ["Our DFT code projects the states on free atoms' orbitals, made orthogonal by Löwdin's method, and our own script averages over energy, so counts and shares are approximate.", "A shell's centre is the mean energy of the middle 80% of its filled states, over all its element's atoms, and its marks are the means around their 10% and 90% points. Its count includes its share of the bonds, so a formally empty shell has one too.", "What a shell has below the lowest energy that is counted, as in the 2s bands of N, O and F, is left out, so its count can be short.", "Energies are from the valence-band top, and states are counted down to −12 eV. A shell may have gaps between its marks, so its centre is a mean and needn't be a level. Weight in a distant band can pull a mark far out, and the centre too.", "The shares of the highest filled and the lowest empty state are means over any states that are degenerate with them. Those within 0.3 eV can differ, since a flatter band nearby can outweigh that state.", "The rest of the states lies in shells that aren't named, such as most elements' outer s, or in no orbital, as between the atoms. Most metals' empty p shells aren't projected on, so their neighbours' counts and shares take in part of that weight.", "The empty d shell of Ca is projected on for the shares, and not for the counts.", "The d shell of Ca is wide enough to take in part of the neighbours' states, so its weight in the filled states can be too high.", "The remaining notes are on the crystal's structure and ground state.", "The gap in r²SCAN+rVV10 is typically 20 to 30% too narrow, by our tests."], "structure": {"cell": {"a": 22.361, "b": 7.03, "c": 9.056, "beta": 104.18}, "sites": [["Ca", "4e", 0, 0.2193, 0.25], ["H", "8f", 0.0118, 0.2065, 0.6765], ["H", "8f", 0.0716, 0.0248, 0.576], ["H", "8f", 0.0882, 0.1902, 0.0616], ["H", "8f", 0.0875, 0.4494, 0.8701], ["H", "8f", 0.1601, 0.2165, 0.7618], ["H", "8f", 0.182, -0.0002, 0.5611], ["H", "8f", 0.1883, 0.4523, 0.7767], ["H", "8f", 0.2516, 0.073, 0.8942], ["C", "8f", 0.1684, 0.3401, 0.6959], ["C", "8f", 0.2106, 0.2918, 0.5956], ["C", "8f", 0.2116, 0.1102, 0.5339], ["C", "8f", 0.2494, 0.4306, 0.56], ["P", "8f", 0.093, 0.4216, 0.5938], ["O", "4e", 0, 0.8763, 0.25], ["O", "8f", 0.0574, 0.2596, 0.5021], ["O", "8f", 0.0619, 0.4925, 0.2099], ["O", "8f", 0.0767, 0.0972, 0.1293], ["O", "8f", 0.1038, 0.4152, 0.9834]], "relaxed_in": "r²SCAN+rVV10", "starting_structure": "a measured one from the Crystallography Open Database"}, "values": {"filled_shells": {"H 1s": {"electrons_per_atom": 0.5, "centre_eV": -6.03, "lower_mark_eV": -9.4, "upper_mark_eV": -2.9}, "C 2p": {"electrons_per_atom": 3.0, "centre_eV": -4.31, "lower_mark_eV": -8.7, "upper_mark_eV": -0.6}, "P 3p": {"electrons_per_atom": 1.3, "centre_eV": -5.75, "lower_mark_eV": -9.2, "upper_mark_eV": -3.1}, "O 2p": {"electrons_per_atom": 5.1, "centre_eV": -3.62, "lower_mark_eV": -7.8, "upper_mark_eV": -1.5}}, "shares_within_0.3_eV_of_the_valence_band_top_percent": {"C 2p": 82, "O 2p": 9, "H 1s": 3, "P 3p": 2, "the rest": 3}, "shares_within_0.3_eV_of_the_conduction_band_bottom_percent": {"C 2p": 86, "H 1s": 3, "P 3p": 1, "O 2p": 1, "the rest": 8}, "shares_of_the_highest_filled_state_percent": {"C 2p": 83, "O 2p": 8, "H 1s": 3, "P 3p": 2, "the rest": 3}, "shares_of_the_lowest_empty_state_percent": {"C 2p": 89, "H 1s": 1, "P 3p": 1, "O 2p": 1, "the rest": 8}}, "ground_state": {"method": "r²SCAN+rVV10", "program": "our DFT code", "energy_above_hull_meV_per_atom": 79, "magnetic_order": "none"}, "run_times": {"this_property": ["Our DFT code, r²SCAN+rVV10 single point with density of states, 2 runs (72 atoms, 48 k-points, 567-point k-mesh for the density of states): 3.7 to 3.8 min each on 16 vCPUs (AMD EPYC).", "Of these, the runs added for the analysis of the shells (methods run: r²SCAN+rVV10) used 59 vCPU-minutes.", "Of these, the runs added for the analysis of the band edges (methods run: r²SCAN+rVV10) used 61 vCPU-minutes.", "A calculation may also rest on runs that weren't added for it."]}}